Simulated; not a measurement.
{"material": "amorphous SiO₂/largely crystalline HfO₂ with an oxide layer of 75% Al and 25% W", "family": "dipole layers between amorphous silica and largely crystalline hafnia", "design": {"dopant": "W", "codopant": "Al", "share": 75}, "added_cations_1e14_per_cm2": {"Al": 5.44, "W": 1.81}, "method": "Learned potentials made this structure. NEP89 quenched the two films, and PET-MAD relaxed them, and then, with every mass set to 25 u, melted the middle of the stack at 5000 K, held it at 3200 K for 4.5 ps, cooled it to 1400 K in 9 ps and then to 100 K, and relaxed it. r²SCAN at 500 eV (PAW, Γ point, dipole correction) then relaxed it for up to 12 steps, towards 0.12 eV/Å. Atoms tagged 0 stayed where the potentials put them, and those tagged 2 moved as one body. The undoped stacks' and crystalline oxides' values were calculated beforehand in the DFT code, with the same PAW files. A threshold shift is the vacuum step of a blank, which is the same stack with a layer of HfO₂, less this stack's.", "check_against_measurements": "This method missed its check: for six elements, differences between mean shifts were 0.32 V off, where 0.25 was allowed and predicting no change gives 0.44. That supports a large change's direction, and not its size. The other quantities are unchecked. Measured with Al alone, in other stacks: +40 mV for each 10¹⁴/cm² (Suarez-Segovia et al., IEEE Electron Device Letters), and +0.12 V for 0.56 nm of its oxide (Zheng et al., IEEE Transactions on Electron Devices, 2022). No measured shift was compared for W.", "limits": "There is no silicon channel, gate metal or fixed charge, and the layer was put at the interface by hand. The potentials have no explicit long-range electrostatics. PET-MAD's energies favour large dipoles more than r²SCAN's do, so it probably exaggerates differences between layers. The slab's free faces can set its gap. The melt's height is fixed by an assumed volume for each oxide, which the added thickness mostly repeats.", "note": "This is one small glass. Its step scatters from glass to glass by 0.6 to 1.2 V, depending on the layer, so only the mean of many is a prediction. A state's shares are as the DFT code divides it among the atoms, and another division would give other shares.", "zero_of_the_shifts": "The blank only adds HfO₂ to HfO₂, which should shift nothing, yet its vacuum step lies 0.26 ± 0.05 V from that of the stack with no layer, for an unknown cause. So the zero of these shifts is unsure by about that much, and those from the blank were mostly more negative than the measured ones.", "threshold_shift_of_all_cells_V": {"mean": 0.065, "standard_error": 0.077, "cells": 125, "mean_from_the_stack_with_no_layer": 0.329}, "r2SCAN": {"vacuum_step_hafnia_less_silica_eV": -0.329, "slab_gap_eV": 3.938, "highest_filled_state_shares": {"O": 0.95, "Si": 0.0, "Hf": 0.04, "Al": 0.01, "W": 0.0}, "lowest_empty_state_shares": {"O": 0.55, "Si": 0.39, "Hf": 0.0, "Al": 0.0, "W": 0.05}, "threshold_shift_V": -1.191, "largest_force_left_eV_per_angstrom": 0.107, "dopants": {"Al": {"effective_coordination_number": 4.46, "oxygen_bond_angstrom": 1.803, "share_of_its_oxygens_on_Si": 0.43, "share_of_its_oxygens_on_Hf": 0.52}, "W": {"effective_coordination_number": 4.3, "oxygen_bond_angstrom": 1.817, "share_of_its_oxygens_on_Si": 0.22, "share_of_its_oxygens_on_Hf": 0.44}}, "Si_O_Si_bridges": 41, "oxygens_on_one_Si": 14, "O_O_bonds": 0}, "structure_from_the_learned_potentials": {"cell_angstrom": [10.5, 10.5, 29.0], "elements": "O Si O Si O O O Si O O Si Si O O Si Si O Si O Si O O O O O O Si O O Si Si O Si O O O O O O O O O Si O Si Si Si Si O O O O O O O O Si Si O O O O Si Si O O Si O O O O Si O O Hf O Hf O O O O O O O Hf Hf O Hf O O O O O O O O O O O Hf O Hf O O O Hf Hf O Hf O Hf O O O O Hf O O O O O Hf Hf Hf O Hf O Hf O O O O O Hf Hf O Hf Hf Hf O Hf O Hf O Al O O Al O W O O O Al O O O O O W O O Al O O Al Al", "tags": "10011010111001110001011000111001110010000001100101111000100010110011111012112111111111122212211122222221211122212221212122211111222121122221112211111111111111111111111", "positions_angstrom": [[5.502, 1.77, 14.543], [8.084, 5.656, 6.544], [2.458, 1.23, 7.74], [1.266, 2.051, 11.098], [4.366, 6.473, 9.892], [4.621, 7.228, 5.449], [2.131, 2.844, 9.903], [8.967, 0.831, 7.128], [5.713, 7.006, 12.262], [6.16, 8.783, 10.761], [1.752, 1.634, 14.081], [7.81, 8.662, 6.746], [7.625, 8.585, 8.379], [8.441, 6.964, 10.492], [4.695, 6.011, 11.461], [6.324, 8.937, 9.257], [8.011, 5.58, 8.173], [2.859, 3.557, 5.711], [8.404, 7.239, 6.217], [0.179, 5.894, 16.665], [5.014, 1.647, 7.187], [6.686, 0.023, 15.959], [10.308, 2.645, 11.459], [6.356, 9.006, 6.114], [0.539, 3.223, 7.909], [4.599, 8.04, 7.913], [6.07, 3.069, 10.977], [9.429, 4.57, 10.157], [7.995, 8.598, 12.469], [5.016, 5.669, 5.863], [3.93, 6.607, 8.339], [5.475, 1.97, 11.994], [1.234, 7.392, 9.207], [3.372, 6.124, 12.379], [9.648, 1.973, 6.18], [4.716, 5.544, 7.441], [1.028, 0.59, 10.462], [10.43, 6.488, 8.897], [6.643, 5.344, 5.779], [5.637, 10.237, 8.702], [2.336, 6.854, 8.097], [2.965, 3.714, 7.323], [6.07, 1.26, 8.334], [7.649, 3.157, 11.233], [6.365, 8.497, 12.533], [10.417, 3.417, 6.39], [4.815, 8.59, 6.383], [9.138, 8.036, 11.518], [9.85, 0.458, 8.423], [9.612, 9.328, 10.656], [5.121, 2.941, 16.599], [2.344, 0.118, 14.515], [1.694, 7.251, 10.707], [3.967, 4.629, 5.116], [7.546, 1.38, 7.687], [0.984, 8.976, 8.988], [6.177, 1.117, 13.182], [3.644, 0.997, 6.598], [3.87, 9.921, 6.168], [9.304, 4.615, 6.159], [5.342, 4.512, 11.205], [1.226, 3.705, 5.408], [9.034, 5.907, 9.414], [9.123, 3.751, 11.511], [8.76, 9.914, 6.341], [3.258, 1.998, 5.352], [0.079, 10.122, 9.623], [5.802, 10.034, 12.917], [5.879, 2.362, 9.499], [9.129, 4.619, 12.855], [6.595, 8.18, 14.303], [2.073, 2.758, 8.275], [1.351, 4.976, 19.94], [3.162, 9.009, 22.062], [8.44, 3.335, 18.318], [8.429, 10.332, 20.064], [1.409, 7.895, 22.347], [3.026, 7.8, 18.43], [1.707, 10.235, 19.445], [1.419, 2.29, 20.246], [7.75, 1.363, 13.384], [8.606, 4.968, 19.7], [3.167, 4.744, 18.278], [3.067, 2.237, 18.25], [3.163, 1.02, 19.81], [3.166, 6.266, 19.746], [4.978, 2.35, 20.155], [10.16, 10.482, 23.45], [8.409, 4.079, 23.876], [4.908, 4.079, 23.884], [3.875, 7.535, 15.575], [8.411, 1.273, 23.825], [1.412, 9.333, 23.874], [6.522, 7.385, 18.325], [6.668, 9.868, 18.383], [1.266, 7.615, 20.188], [10.159, 9.009, 22.061], [8.408, 9.331, 23.876], [4.909, 6.522, 23.827], [3.161, 5.229, 23.452], [10.157, 1.232, 21.866], [3.162, 10.478, 23.453], [1.406, 6.523, 23.819], [8.305, 2.378, 20.133], [1.406, 1.275, 23.823], [10.287, 0.715, 19.724], [10.231, 6.142, 19.801], [8.485, 7.487, 20.179], [6.66, 10.48, 23.452], [3.162, 3.759, 22.061], [8.408, 2.644, 22.35], [10.157, 9.526, 18.504], [6.656, 3.76, 22.063], [3.161, 1.232, 21.87], [4.91, 9.33, 23.88], [1.469, 3.491, 18.539], [6.654, 6.483, 21.87], [0.06, 7.02, 17.934], [6.657, 9.011, 22.06], [4.388, 4.689, 14.596], [10.159, 6.481, 21.866], [8.408, 7.895, 22.35], [6.658, 5.228, 23.454], [2.971, 5.973, 14.634], [6.694, 4.514, 18.257], [8.295, 8.773, 18.643], [4.839, 7.629, 20.235], [4.91, 8.719, 18.441], [1.412, 4.081, 23.876], [3.161, 6.482, 21.869], [4.913, 1.273, 23.829], [4.732, 10.3, 19.726], [8.411, 6.52, 23.82], [4.844, 3.6, 18.49], [6.716, 6.004, 19.725], [10.161, 3.757, 22.061], [4.91, 7.892, 22.351], [1.411, 2.643, 22.349], [10.16, 5.229, 23.449], [4.916, 5.122, 19.982], [6.679, 0.886, 19.766], [3.993, 9.741, 16.731], [4.909, 2.642, 22.353], [6.658, 1.234, 21.869], [4.308, 3.042, 15.037], [10.214, 7.295, 12.511], [2.087, 1.89, 12.48], [6.513, 1.849, 16.231], [0.187, 1.831, 14.354], [7.689, 9.245, 15.272], [2.194, 8.016, 13.879], [1.474, 8.866, 16.619], [1.702, 5.7, 16.208], [9.009, 1.538, 14.615], [1.265, 5.594, 13.476], [6.835, 1.96, 18.086], [8.307, 8.302, 16.626], [9.715, 6.082, 15.393], [10.284, 4.56, 17.634], [2.799, 9.071, 15.478], [9.122, 10.171, 14.769], [8.204, 2.387, 15.987], [1.286, 8.603, 18.515], [2.64, 2.62, 14.973], [10.253, 2.138, 18.324], [1.697, 7.002, 12.409], [10.053, 5.816, 13.686]]}, "structure_after_r2SCAN": {"cell_angstrom": [10.5, 10.5, 29.0], "elements": "O Si O Si O O O Si O O Si Si O O Si Si O Si O Si O O O O O O Si O O Si Si O Si O O O O O O O O O Si O Si Si Si Si O O O O O O O O Si Si O O O O Si Si O O Si O O O O Si O O Hf O Hf O O O O O O O Hf Hf O Hf O O O O O O O O O O O Hf O Hf O O O Hf Hf O Hf O Hf O O O O Hf O O O O O Hf Hf Hf O Hf O Hf O O O O O Hf Hf O Hf Hf Hf O Hf O Hf O Al O O Al O W O O O Al O O O O O W O O Al O O Al Al", "tags": "10011010111001110001011000111001110010000001100101111000100010110011111012112111111111122212211122222221211122212221212122211111222121122221112211111111111111111111111", "positions_angstrom": [[5.224, 1.292, 14.37], [8.084, 5.656, 6.544], [2.458, 1.23, 7.74], [1.253, 1.965, 11.102], [4.327, 6.336, 9.854], [4.621, 7.228, 5.449], [2.123, 2.78, 9.917], [8.967, 0.831, 7.128], [5.778, 6.7, 12.029], [6.181, 8.57, 10.655], [1.51, 1.3, 14.073], [7.81, 8.662, 6.746], [7.625, 8.585, 8.379], [8.463, 6.886, 10.516], [4.664, 5.766, 11.37], [6.254, 8.871, 9.172], [8.011, 5.58, 8.173], [2.859, 3.557, 5.711], [8.404, 7.239, 6.217], [0.055, 5.167, 16.454], [5.014, 1.647, 7.187], [6.504, -0.566, 15.709], [10.307, 2.595, 11.409], [6.356, 9.006, 6.114], [0.539, 3.223, 7.909], [4.599, 8.04, 7.913], [6.059, 2.887, 10.968], [9.348, 4.443, 10.025], [7.915, 8.415, 12.552], [5.016, 5.669, 5.863], [3.93, 6.607, 8.339], [5.423, 1.722, 11.869], [1.234, 7.39, 9.202], [3.37, 5.89, 12.302], [9.648, 1.973, 6.18], [4.716, 5.544, 7.441], [0.996, 0.519, 10.46], [10.43, 6.488, 8.897], [6.643, 5.344, 5.779], [5.637, 10.237, 8.702], [2.336, 6.854, 8.097], [2.965, 3.714, 7.323], [6.07, 1.26, 8.334], [7.64, 2.926, 11.211], [6.242, 8.219, 12.391], [10.417, 3.417, 6.39], [4.815, 8.59, 6.383], [9.124, 7.958, 11.558], [9.85, 0.458, 8.423], [9.559, 9.268, 10.68], [4.836, 2.325, 16.433], [2.014, -0.248, 14.51], [1.708, 7.218, 10.694], [3.967, 4.629, 5.116], [7.546, 1.38, 7.687], [0.984, 8.976, 8.988], [6.001, 0.758, 13.032], [3.644, 0.997, 6.598], [3.87, 9.921, 6.168], [9.304, 4.615, 6.159], [5.28, 4.28, 11.158], [1.226, 3.705, 5.408], [9.043, 5.865, 9.407], [9.076, 3.634, 11.393], [8.76, 9.914, 6.341], [3.258, 1.998, 5.352], [0.028, 10.078, 9.631], [5.582, 9.72, 12.702], [5.852, 2.356, 9.451], [9.013, 4.571, 12.663], [6.251, 7.814, 14.082], [2.073, 2.758, 8.275], [1.012, 3.996, 19.724], [2.815, 7.946, 21.794], [8.07, 2.386, 18.1], [8.014, 9.308, 19.799], [1.063, 6.831, 22.08], [2.655, 6.937, 18.239], [1.302, 9.279, 19.27], [1.053, 1.289, 19.982], [7.567, 0.938, 13.312], [8.33, 3.987, 19.395], [2.816, 3.843, 18.033], [2.756, 1.317, 18.045], [2.818, -0.004, 19.537], [2.817, 5.324, 19.483], [4.621, 1.304, 19.947], [9.814, 9.418, 23.183], [8.062, 3.016, 23.609], [4.561, 3.015, 23.616], [3.739, 7.15, 15.768], [8.065, 0.21, 23.558], [1.066, 8.27, 23.606], [6.229, 6.406, 17.956], [6.307, 8.898, 18.033], [0.934, 6.634, 19.97], [9.813, 7.946, 21.793], [8.062, 8.268, 23.609], [4.563, 5.458, 23.559], [2.815, 4.166, 23.185], [9.81, 0.168, 21.598], [2.815, 9.415, 23.185], [1.06, 5.46, 23.552], [8.016, 1.314, 19.865], [1.059, 0.211, 23.555], [9.858, -0.187, 19.46], [9.914, 5.176, 19.534], [8.124, 6.491, 19.892], [6.314, 9.416, 23.185], [2.816, 2.696, 21.794], [8.062, 1.58, 22.083], [9.78, 8.643, 18.253], [6.309, 2.697, 21.795], [2.815, 0.169, 21.603], [4.564, 8.267, 23.612], [1.142, 2.543, 18.298], [6.308, 5.42, 21.603], [-0.195, 6.217, 17.742], [6.311, 7.947, 21.793], [4.221, 4.236, 14.45], [9.813, 5.418, 21.598], [8.062, 6.831, 22.082], [6.312, 4.165, 23.187], [2.921, 5.628, 14.583], [6.334, 3.572, 18.116], [7.942, 7.821, 18.359], [4.586, 6.599, 19.882], [4.576, 7.714, 18.015], [1.066, 3.018, 23.608], [2.814, 5.419, 21.601], [4.567, 0.21, 23.561], [4.372, 9.258, 19.43], [8.065, 5.457, 23.553], [4.479, 2.659, 18.368], [6.346, 5.091, 19.45], [9.814, 2.694, 21.794], [4.563, 6.829, 22.084], [1.065, 1.58, 22.081], [9.814, 4.166, 23.182], [4.546, 4.136, 19.797], [6.261, -0.155, 19.484], [3.67, 9.376, 16.733], [4.562, 1.579, 22.085], [6.312, 0.171, 21.601], [4.059, 2.601, 14.911], [10.21, 7.211, 12.528], [1.982, 1.683, 12.52], [6.167, 1.196, 16.053], [-0.063, 1.516, 14.265], [7.559, 8.73, 14.979], [2.296, 7.686, 13.832], [1.202, 8.282, 16.476], [1.593, 5.193, 16.002], [8.801, 1.06, 14.568], [1.228, 5.363, 13.316], [6.4, 1.055, 17.885], [8.04, 7.646, 16.264], [9.604, 5.54, 15.223], [10.188, 3.769, 17.297], [2.564, 8.715, 15.465], [9.019, 9.764, 14.74], [7.879, 1.806, 15.94], [0.925, 7.721, 18.333], [2.376, 2.235, 15.032], [9.904, 1.265, 18.041], [1.735, 6.784, 12.348], [10.026, 5.614, 13.547]]}, "run_times": ["melt and quench of 2 cells with the learned potential PET-MAD, 64 runs (167 atoms): 2,477 to 5,431 s each on 4 vCPUs (AMD EPYC, Intel Xeon).", "r²SCAN relaxation, 128 runs (167 atoms): 90 to 1,024 s each on 16 vCPUs (AMD EPYC, Intel Xeon).", "HSE06 single point, 4 runs (167 atoms): 403 to 511 s each on 16 vCPUs (AMD EPYC)."]}